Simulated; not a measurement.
{"stack_from_the_bottom_up": "Ir(111) | 4 atomic planes of Mo2N(001) | Ir(111)", "subject": "The electrical resistance and the adhesion of a thin crystalline layer between two conductors, as at the floor of a via in a chip's wiring.", "series": ["Conductors on both sides of 4 atomic planes of Mo2N(001) (what changes is the conductor, and with it the match of the lattices)", "Liners between two crystals of Ir(111) (what changes is the liner, which is one sheet, a film of about 1 nm, or a few such films)"], "method": {"structure": "Plane-wave PAW r²SCAN in our DFT code, at 0 K, with a smooth cutoff centred on 570 eV and no spin–orbit coupling. The slab has 242 atoms and 109 Å², with vacuum beyond it and a dipole correction. Its crystals share one plane lattice, at which each bulk was relaxed along the normal. Each lead's outer planes keep that bulk's spacing, and the upper ones move as one block. The rest was relaxed with 8 k-points in the plane and 0.2 eV of Gaussian smearing, without spin.", "search": "The learned potentials PET-MAD-XS and PET-MAD proposed forms, in 1,350 relaxations and short anneals. Those varied each crystal's translation and twin, and the number of each lead's atoms at its face (by whole formula units), which come from or go to its bulk. The first, independent searches ended 0.02 and 0.09 J/m² over PET-MAD's lowest, and others went on from their forms, so a lower one may well exist. r²SCAN relaxed 6 forms, and the lowest that kept both leads' crystals whole is given. The faces, their terminations and orientation, and the repeat were chosen, and not searched. The interfaces were kept sharp, so mixing and reaction weren't tried.", "resistance": "Landauer transmission at zero bias between two semi-infinite perfect crystals, from plane-wave PAW DFT in our DFT code, in r²SCAN, PBEsol and LAK (the meta-GGA of Lebeda, Aschebrock and Kümmel), all on one structure. The junction's potential comes from a slab of 412 atoms, with about 15 Å or more of each crystal, k-points that span 38 Å or more, a Gaussian smearing of 0.1 eV and no search for lower electronic states. Each crystal's potential comes from a bulk run of its own. The plane waves fade out smoothly around 570 eV in r²SCAN, 480 eV in PBEsol and 570 eV in LAK. The conductance per area, G, is averaged over the electrons' energies at 300 K, with the atoms at rest, and is summed over 52 inequivalent k-points in r²SCAN, on a fixed mesh of 10×10. With G₁ and G₂ the perfect crystals' ballistic conductances, the specific resistance is 1/G − (1/G₁ + 1/G₂)/2, a formula that takes the arriving electrons' directions to be randomised. 1 fΩ m² is 10⁻¹⁵ Ω m².", "adhesion": "The work of adhesion parts two materials. A bare lead is left with a perfect, pure face, for which any atoms come from or go to its bulk, and a film stays on its other side. The stack has the same layers from both ends, so only its upper side was parted. Each half keeps the stack's plane lattice, and was shaken and relaxed by r²SCAN, with no search for reconstructions. The energies are single points with 16 k-points and 0.15 eV of smearing, extrapolated to none, each with a search for lower electronic states, which tries other magnetic orders in r²SCAN only. PBEsol and RPBE use r²SCAN's structures, scaled evenly to their own mean volume of the two leads."}, "checks_and_errors": {"resistance": "This method missed its lab check. On sharp joins of 27 pairs of elemental metals, the main method differed from the resistances measured in cold, mostly sputtered multilayers by a factor of 1.8 on average, with 16 too high, and several off by over threefold. A magnet counted by a quarter of the sum of its two spins' resistances. Without the 4 pairs that mix most in those samples the mean factor was 1.6. Where two pairs' measurements differ by over 75%, it ordered them rightly 83% of the time. Through a layer of h-BN it was many orders of magnitude under the one measurement, whose transferred sheet may not have been in clean contact. We found no usable measurement for a conducting liner, a residue or a compound's join. As a second code, SIESTA with TBtrans repeated 88 of our smaller junctions in PBEsol, on the same structures and by the same formula. Of those, 53 had a liner or residue, and 81 were drawn at random. It gave no result on 2 more. It hadn't finished 2 more. Our DFT code's whole resistance differed from SIESTA's by a median 1.9%, and by at most 17%.", "adhesion": "Works of adhesion missed our lab check, on 12 similar pairs, nearly all with Cu. Clean cells at 0 K differed from the measurements, most of which were made hot, by 99% of their size on average (10 too high).", "our_tests_of_these_stacks": "In 12 stacks, longer leads with refined k-points moved the resistance by under 4%, but by 9% through graphene. In eight, denser k-points moved the work by under 1%. Relaxing 4 Å more of each lead moved the work by up to 3%, and the resistance by up to 4% in six joins and by 5, 9 and 21% through three crystalline films. In 11 such stacks drawn at random, a search of twice the effort from another seed found a form over 0.01 J/m² lower once, by 0.08 J/m². The match matters more: Mo(001) | TiN(001) | Mo(001) had about three times the resistance and twice the adhesion with Mo[100] along TiN[110], atom for atom, as with their cube axes aligned, at 8:9 cells.", "limits": "The film has no vacancies or grain boundaries, and its atoms are at rest, so it lacks a real film's own resistivity, and its resistance needn't rise with its thickness. A real liner is often amorphous, off its formula or oxidised. A small repeat has no widely spaced misfit dislocations, and fixes the crystals' orientation and strain."}, "layers_in_r²SCAN": {"lower Ir": {"crystal": "fcc", "surface_cells": 17, "principal_strains_in_the_plane_percent": [1.0, -1.0], "strain_along_the_normal_percent": 0.0}, "Mo2N": {"crystal": "fcc metal with ordered N in half of its octahedral holes", "surface_cells": 6, "principal_strains_in_the_plane_percent": [2.1, -1.9], "height_from_its_lowest_atom_to_its_highest_A": 6.68, "mean_and_largest_distance_of_an_atom_from_its_crystal's_site_A": [0.43, 3.02], "least_angle_between_its_closest_rows_of_metal_atoms_and_those_of_the_crystal_below_deg": 4}, "upper Ir": {"crystal": "fcc", "surface_cells": 17, "principal_strains_in_the_plane_percent": [1.0, -1.0], "strain_along_the_normal_percent": 0.0, "least_angle_between_its_closest_rows_of_metal_atoms_and_those_of_the_crystal_below_deg": 4, "orientation": "the lower lead's"}, "atoms_added_to_the_lower_and_the_upper_lead's_perfect_face": [0, 0]}, "resistance": {"by_method": {"r²SCAN": {"specific_resistance_fOhm_m2": 2.86, "conductance_per_fOhm_m2": 0.295, "perfect_crystal's_ballistic_conductance_per_fOhm_m2": 1.89, "percent_of_channels_reflected": 84.4, "change_in_the_resistance_on_every_other_k_point_percent": -0.5}, "PBEsol": {"specific_resistance_fOhm_m2": 2.67, "conductance_per_fOhm_m2": 0.3135, "perfect_crystal's_ballistic_conductance_per_fOhm_m2": 1.91, "percent_of_channels_reflected": 83.6, "change_in_the_resistance_on_every_other_k_point_percent": -0.3}, "LAK": {"specific_resistance_fOhm_m2": 3.04, "conductance_per_fOhm_m2": 0.2791, "perfect_crystal's_ballistic_conductance_per_fOhm_m2": 1.86, "percent_of_channels_reflected": 85.0, "change_in_the_resistance_on_every_other_k_point_percent": -0.3}, "PBEsol+SOC": {"no_result": "It ran out of memory."}}, "range_across_methods_as_percent_of_their_mean": 13.2, "what_it_adds_to_a_via_of_10_by_10_nm_in_r²SCAN_ohm": 28.6}, "adhesion": {"Mo2N | upper Ir": {"work_of_adhesion_J_m2": {"r²SCAN": 4.13, "PBEsol": 4.35, "RPBE": 3.33}, "work_functions_of_the_parted_faces_in_r²SCAN_eV": {"lower half": 3.8, "upper half": 5.56}}}, "other_low_forms": [{"upper_lead's_orientation": "turned by 180° about the normal from the given form's", "r²SCAN_energy_over_the_given_form_J_m2": 0.01, "r²SCAN_specific_resistance_fOhm_m2": 3.06}], "with_copper_for_comparison": {"Cu(111) | 4 atomic planes of Mo2N(001) | Cu(111)": {"specific_resistance_fOhm_m2": {"r²SCAN": 2.49, "PBEsol": 2.43, "LAK": 2.53}, "work_of_adhesion_J_m2": {"r²SCAN": 2.37, "PBEsol": 2.6, "RPBE": 1.74}}}, "bonds_and_charges_in_r²SCAN": {"lower Ir | Mo2N": {"spacing_of_the_two_first_layers_A": 2.38, "their_ranges_of_heights_A": [0.51, 0.76], "pairs_of_the_two_materials": {"Ir-N": {"shortest_A": 2.83}, "Ir-Mo": {"shortest_A": 2.46, "within_3.43_A": {"per_nm2": 35.9, "mean_A": 2.81}}}, "atoms_at_the_interface": {"lower Ir": {"Ir": {"atoms": 17, "mean_bader_charge_e": -0.27}}, "Mo2N": {"Mo": {"atoms": 12, "mean_bader_charge_e": 1.05}, "N": {"atoms": 6, "mean_bader_charge_e": -1.4}}}}, "Mo2N | upper Ir": {"spacing_of_the_two_first_layers_A": 2.38, "their_ranges_of_heights_A": [0.53, 0.52], "pairs_of_the_two_materials": {"N-Ir": {"shortest_A": 2.81}, "Mo-Ir": {"shortest_A": 2.46, "within_3.43_A": {"per_nm2": 35.9, "mean_A": 2.82}}}, "atoms_at_the_interface": {"Mo2N": {"Mo": {"atoms": 12, "mean_bader_charge_e": 1.07}, "N": {"atoms": 6, "mean_bader_charge_e": -1.43}}, "upper Ir": {"Ir": {"atoms": 17, "mean_bader_charge_e": -0.26}}}}, "the leads' deeper relaxed planes": {"lower Ir": {"Ir": {"atoms": 34, "mean_bader_charge_e": 0.0}}, "upper Ir": {"Ir": {"atoms": 34, "mean_bader_charge_e": 0.0}}}, "net_bader_charge_e_per_nm2": {"lower Ir": -4.2, "Mo2N": 8.2, "upper Ir": -4.0}}, "notes": ["The Mo2N is partly rebuilt, with its atoms 0.4 Å from its crystal's sites on average, and up to 3.0 Å."], "structure": {"about": "The relaxed slab. Its first 34 atoms and its next 34 are perfect crystal, which the lower and the upper lead continue.", "cell_A": [[9.7064, 0.0, 0.0], [4.0334, 11.2065, 0.0], [0.0, 0.0, 42.0]], "atoms_A": [["Ir", 2.207, 3.327, 8.72], ["Ir", 11.149, 5.964, 8.72], ["Ir", 10.385, 8.601, 8.72], ["Ir", 5.588, 0.031, 8.72], ["Ir", 4.824, 2.668, 8.72], ["Ir", 4.06, 5.305, 8.72], ["Ir", 3.296, 7.942, 8.72], ["Ir", 12.239, 10.578, 8.72], ["Ir", 7.442, 2.009, 8.72], ["Ir", 6.678, 4.646, 8.72], ["Ir", 5.914, 7.282, 8.72], ["Ir", 5.15, 9.919, 8.72], ["Ir", 10.059, 1.35, 8.72], ["Ir", 9.295, 3.986, 8.72], ["Ir", 8.532, 6.623, 8.72], ["Ir", 7.768, 9.26, 8.72], ["Ir", 2.97, 0.69, 8.72], ["Ir", 10.793, 4.43, 6.5], ["Ir", 10.029, 7.067, 6.5], ["Ir", 9.265, 9.703, 6.5], ["Ir", 4.468, 1.134, 6.5], ["Ir", 3.704, 3.771, 6.5], ["Ir", 2.94, 6.407, 6.5], ["Ir", 11.883, 9.044, 6.5], ["Ir", 7.085, 0.475, 6.5], ["Ir", 6.321, 3.111, 6.5], ["Ir", 5.558, 5.748, 6.5], ["Ir", 4.794, 8.385, 6.5], ["Ir", 4.03, 11.022, 6.5], ["Ir", 8.939, 2.452, 6.5], ["Ir", 8.175, 5.089, 6.5], ["Ir", 7.411, 7.726, 6.5], ["Ir", 6.647, 10.363, 6.5], ["Ir", 1.85, 1.793, 6.5], ["Ir", 4.771, 9.891, 32.952], ["Ir", 9.68, 1.321, 32.952], ["Ir", 8.916, 3.958, 32.952], ["Ir", 8.153, 6.595, 32.952], ["Ir", 7.389, 9.231, 32.952], ["Ir", 2.591, 0.662, 32.952], ["Ir", 1.828, 3.299, 32.952], ["Ir", 10.77, 5.935, 32.952], ["Ir", 10.006, 8.572, 32.952], ["Ir", 5.209, 0.002, 32.952], ["Ir", 4.445, 2.639, 32.952], ["Ir", 3.681, 5.276, 32.952], ["Ir", 2.917, 7.913, 32.952], ["Ir", 11.86, 10.55, 32.952], ["Ir", 7.063, 1.98, 32.952], ["Ir", 6.299, 4.617, 32.952], ["Ir", 5.535, 7.254, 32.952], ["Ir", 5.891, 8.788, 35.172], ["Ir", 1.094, 0.218, 35.172], ["Ir", 10.037, 2.855, 35.172], ["Ir", 9.273, 5.492, 35.172], ["Ir", 8.509, 8.129, 35.172], ["Ir", 7.745, 10.766, 35.172], ["Ir", 2.948, 2.196, 35.172], ["Ir", 2.184, 4.833, 35.172], ["Ir", 11.126, 7.47, 35.172], ["Ir", 10.363, 10.106, 35.172], ["Ir", 5.565, 1.537, 35.172], ["Ir", 4.802, 4.173, 35.172], ["Ir", 4.038, 6.81, 35.172], ["Ir", 12.98, 9.447, 35.172], ["Ir", 8.183, 0.877, 35.172], ["Ir", 7.419, 3.514, 35.172], ["Ir", 6.655, 6.151, 35.172], ["Mo", 3.81, 3.01, 17.671], ["Mo", 9.855, 0.631, 17.708], ["Mo", 10.142, 10.209, 17.528], ["Mo", 6.253, 8.583, 17.752], ["Mo", 2.386, 6.556, 17.588], ["Mo", 8.097, 4.965, 17.556], ["N", 10.05, 5.848, 17.996], ["N", 8.096, 1.46, 18.228], ["N", 4.962, 1.122, 17.975], ["N", 4.345, 7.531, 18.04], ["N", 11.114, 8.406, 18.044], ["N", 7.154, 6.744, 18.09], ["Mo", 5.296, 5.768, 17.697], ["Mo", 10.758, 3.978, 17.704], ["Mo", 6.517, 2.416, 17.466], ["Mo", 3.199, 0.128, 17.879], ["Mo", 13.042, 9.313, 17.79], ["Mo", 9.129, 7.723, 17.646], ["Mo", 5.981, 3.976, 19.523], ["Mo", 2.109, 1.945, 19.601], ["Mo", 7.985, 0.054, 19.668], ["Mo", 8.202, 9.481, 19.67], ["Mo", 4.132, 7.476, 20.015], ["Mo", 9.932, 5.64, 19.988], ["N", 7.993, 4.72, 19.634], ["N", 4.131, 2.927, 19.825], ["N", 9.966, 1.007, 19.847], ["N", 10.098, 10.41, 19.549], ["N", 6.214, 8.492, 20.005], ["N", 11.928, 6.598, 19.94], ["Mo", 7.1, 6.666, 20.085], ["Mo", 3.158, 4.768, 19.699], ["Mo", 8.97, 2.888, 19.403], ["Mo", 5.055, 1.045, 19.991], ["Mo", 5.28, 10.294, 19.79], ["Mo", 11.075, 8.463, 20.059], ["Mo", 5.16, 5.659, 21.665], ["Mo", 10.901, 3.79, 21.644], ["Mo", 7.011, 1.958, 21.959], ["Mo", 3.192, 0.102, 21.589], ["Mo", 13.013, 9.423, 21.648], ["Mo", 9.081, 7.556, 22.135], ["N", 4.312, 7.595, 22.095], ["N", 10.105, 5.728, 22.077], ["N", 6.127, 3.798, 21.738], ["N", 2.216, 1.963, 21.812], ["N", 8.051, 0.132, 21.768], ["N", 8.166, 9.433, 21.827], ["Mo", 6.29, 8.47, 22.219], ["Mo", 12.003, 6.678, 22.185], ["Mo", 8.208, 4.716, 21.697], ["Mo", 4.133, 2.899, 21.998], ["Mo", 10.013, 1.034, 22.024], ["Mo", 10.143, 10.324, 21.689], ["Mo", 6.968, 6.472, 24.041], ["Mo", 3.173, 4.699, 23.897], ["Mo", 8.955, 2.91, 23.864], ["Mo", 5.189, 1.039, 23.849], ["Mo", 5.365, 10.449, 23.89], ["Mo", 11.254, 8.635, 24.034], ["N", 7.904, 4.712, 23.673], ["N", 5.099, 5.635, 23.66], ["N", 10.922, 3.824, 23.656], ["N", 10.258, 10.406, 23.665], ["N", 3.281, 0.1, 23.612], ["N", 13.104, 9.526, 23.647], ["Mo", 8.371, 9.506, 24.076], ["Mo", 4.272, 7.609, 24.139], ["Mo", 9.8, 5.607, 24.146], ["Mo", 5.978, 3.682, 23.951], ["Mo", 2.246, 1.985, 24.052], ["Mo", 8.145, 0.28, 23.951], ["Ir", 7.073, 1.978, 25.852], ["Ir", 6.322, 4.61, 26.367], ["Ir", 5.595, 7.247, 26.324], ["Ir", 4.79, 9.843, 26.336], ["Ir", 9.695, 1.297, 25.972], ["Ir", 8.97, 3.931, 26.334], ["Ir", 8.212, 6.597, 26.273], ["Ir", 7.378, 9.231, 26.314], ["Ir", 2.559, 0.661, 26.314], ["Ir", 1.883, 3.286, 26.327], ["Ir", 10.837, 5.951, 26.355], ["Ir", 9.986, 8.612, 26.261], ["Ir", 5.193, 0.017, 26.34], ["Ir", 4.463, 2.639, 25.967], ["Ir", 3.708, 5.307, 26.34], ["Ir", 2.9, 7.955, 26.325], ["Ir", 11.879, 10.552, 26.36], ["Ir", 8.208, 0.906, 28.478], ["Ir", 7.443, 3.513, 28.516], ["Ir", 6.7, 6.157, 28.568], ["Ir", 5.895, 8.786, 28.565], ["Ir", 1.106, 0.229, 28.499], ["Ir", 10.056, 2.86, 28.511], ["Ir", 9.315, 5.508, 28.544], ["Ir", 8.514, 8.137, 28.55], ["Ir", 7.765, 10.773, 28.534], ["Ir", 2.97, 2.214, 28.513], ["Ir", 2.228, 4.849, 28.555], ["Ir", 11.137, 7.489, 28.574], ["Ir", 10.372, 10.116, 28.53], ["Ir", 5.585, 1.576, 28.462], ["Ir", 4.831, 4.174, 28.526], ["Ir", 4.068, 6.822, 28.57], ["Ir", 12.993, 9.451, 28.549], ["Ir", 13.355, 11.002, 30.739], ["Ir", 8.561, 2.416, 30.737], ["Ir", 7.809, 5.053, 30.752], ["Ir", 7.031, 7.708, 30.776], ["Ir", 6.265, 10.341, 30.753], ["Ir", 1.466, 1.763, 30.742], ["Ir", 10.423, 4.393, 30.751], ["Ir", 9.648, 7.048, 30.769], ["Ir", 8.884, 9.685, 30.765], ["Ir", 4.084, 1.114, 30.732], ["Ir", 3.335, 3.728, 30.753], ["Ir", 2.564, 6.387, 30.771], ["Ir", 11.498, 9.032, 30.772], ["Ir", 6.703, 0.46, 30.719], ["Ir", 5.948, 3.075, 30.742], ["Ir", 5.188, 5.714, 30.759], ["Ir", 4.406, 8.366, 30.781], ["Ir", 4.004, 5.279, 15.545], ["Ir", 4.821, 2.63, 15.304], ["Ir", 5.593, 0.036, 15.261], ["Ir", 10.312, 8.619, 15.335], ["Ir", 11.134, 5.958, 15.3], ["Ir", 2.222, 3.269, 15.453], ["Ir", 2.969, 0.693, 15.395], ["Ir", 7.741, 9.262, 15.714], ["Ir", 8.512, 6.622, 15.329], ["Ir", 9.294, 3.952, 15.407], ["Ir", 10.046, 1.373, 15.324], ["Ir", 5.124, 9.926, 15.744], ["Ir", 5.883, 7.319, 15.358], ["Ir", 6.627, 4.612, 15.492], ["Ir", 7.476, 1.987, 15.237], ["Ir", 12.21, 10.569, 15.534], ["Ir", 3.237, 7.956, 15.371], ["Ir", 2.919, 6.377, 13.142], ["Ir", 3.691, 3.765, 13.125], ["Ir", 4.422, 1.13, 13.111], ["Ir", 9.238, 9.684, 13.129], ["Ir", 10.0, 7.04, 13.124], ["Ir", 10.782, 4.404, 13.122], ["Ir", 1.836, 1.79, 13.137], ["Ir", 6.626, 10.344, 13.215], ["Ir", 7.377, 7.724, 13.16], ["Ir", 8.143, 5.064, 13.132], ["Ir", 8.942, 2.459, 13.091], ["Ir", 4.013, 11.015, 13.172], ["Ir", 4.78, 8.384, 13.172], ["Ir", 5.523, 5.726, 13.18], ["Ir", 6.318, 3.11, 13.11], ["Ir", 7.068, 0.449, 13.109], ["Ir", 11.879, 9.037, 13.165], ["Ir", 11.505, 7.506, 10.93], ["Ir", 2.565, 4.858, 10.912], ["Ir", 3.323, 2.221, 10.898], ["Ir", 8.124, 10.78, 10.926], ["Ir", 8.879, 8.164, 10.922], ["Ir", 9.646, 5.52, 10.917], ["Ir", 10.419, 2.877, 10.891], ["Ir", 1.477, 0.235, 10.935], ["Ir", 6.267, 8.823, 10.938], ["Ir", 7.024, 6.185, 10.939], ["Ir", 7.796, 3.539, 10.894], ["Ir", 8.565, 0.896, 10.91], ["Ir", 3.66, 9.478, 10.931], ["Ir", 4.411, 6.844, 10.937], ["Ir", 5.181, 4.199, 10.916], ["Ir", 5.941, 1.558, 10.907], ["Ir", 10.748, 10.124, 10.912]]}, "run_times": ["r²SCAN relaxation of a bulk crystal, in our DFT code (1 atoms): 6 s on 8 vCPUs (AMD EPYC).", "r²SCAN relaxation of a bulk crystal, in our DFT code (6 atoms): 12 s on 16 vCPUs (AMD EPYC).", "r²SCAN relaxation of the bulk crystals on their common plane lattice, in our DFT code (6 atoms): 96 s on 16 vCPUs (AMD EPYC).", "search for the stack's forms with the learned potentials PET-MAD-XS and PET-MAD, 6 runs (242 atoms): 1,137 to 2,320 s each on 16 vCPUs (AMD EPYC).", "r²SCAN relaxation of the stack, in our DFT code, 4 runs (241 to 242 atoms): 4,125 to 6,248 s each on 32 vCPUs (Intel Xeon).", "r²SCAN relaxation of the stack, in our DFT code, in which at least one calculation stopped for want of memory, 2 runs (241 to 242 atoms): 4,034 to 4,346 s each on 32 vCPUs (AMD EPYC 9755).", "r²SCAN relaxation of the stack, in our DFT code, 2 runs (241 to 242 atoms): 136 to 153 s each on one H100.", "r²SCAN single point of a strained bulk crystal, in our DFT code (1 atoms): 59 s on 16 vCPUs (AMD EPYC).", "r²SCAN single point, in our DFT code, 4 runs (85 to 242 atoms): 75 to 249 s each on one H100.", "r²SCAN relaxation of one of the parted halves, in our DFT code (157 atoms): 1,280 s on 32 vCPUs (AMD EPYC).", "PBEsol relaxation of a bulk crystal, in our DFT code (1 atoms): 5 s on 8 vCPUs (AMD EPYC).", "PBEsol single point, in our DFT code, 3 runs (85 to 242 atoms): 40 to 123 s each on one H100.", "RPBE relaxation of a bulk crystal, in our DFT code (1 atoms): 5 s on 8 vCPUs (AMD EPYC).", "RPBE single point, in our DFT code, 3 runs (85 to 242 atoms): 44 to 126 s each on one H100.", "r²SCAN relaxation of one of the parted halves, in our DFT code (85 atoms): 362 s on 16 vCPUs (Intel Xeon 6975P-C).", "r²SCAN single point, in our DFT code, in which at least one calculation stopped for want of memory: 922 s on 16 vCPUs (Intel Xeon).", "PBEsol single point, in our DFT code, in which at least one calculation stopped for want of memory: 553 s on 16 vCPUs (Intel Xeon Platinum 8488C).", "RPBE single point, in our DFT code, in which at least one calculation stopped for want of memory: 491 s on 16 vCPUs (Intel Xeon Platinum 8488C).", "r²SCAN transmission in our DFT code, 2 runs (412 atoms): 358 to 360 s each on one H100.", "PBEsol transmission in our DFT code (412 atoms): 304 s on one H100.", "LAK transmission in our DFT code (412 atoms): 382 s on one H100.", "transmission in our DFT code, with no result as it ran out of memory: 45 s on one H100.", "PBEsol+SOC transmission in our DFT code, in which at least one calculation stopped for want of memory, 2 runs: 4 s each on 32 vCPUs (AMD EPYC)."]}